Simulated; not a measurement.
{"formula": "Ca2AuZn4Ge3", "space_group": "P-4m2", "property": "Bader charges", "method": {"name": "r²SCAN, with Bader's analysis of the density", "program": "our DFT code", "known_error": "In our tests on over 100 crystals, our DFT code's and VASP's mean charges of an element differed by 0.01 e in the median, and by about 0.3 e at most, in perchlorates, where our DFT code's match a calculation with all the electrons."}, "notes": ["Sites are numbered by element in the order of the structure's list, and are given only where an element's atoms differ by 0.05 e or more.", "A Bader charge is not an oxidation state: in a salt it's usually smaller, and in an alloy it also counts how the atoms share the space.", "Our own script averages the atoms' charges, and gives any maximum of the density on a bond between two like atoms of a non-metal or metalloid to those atoms.", "Electrons between the atoms, as in an electride, count as an atom's unless the density has a maximum there.", "The values leave out spin–orbit coupling."], "structure": {"cell": {"a": 4.18, "c": 10.854}, "sites": [["Ca", "2g", 0, 0.5, 0.2508], ["Au", "1a", 0, 0, 0], ["Zn", "1c", 0.5, 0.5, 0.5], ["Zn", "1d", 0, 0, 0.5], ["Zn", "2g", 0, 0.5, 0.8601], ["Ge", "1b", 0.5, 0.5, 0], ["Ge", "2g", 0, 0.5, 0.6365]], "relaxed_in": "r²SCAN", "starting_structure": "a calculated one from the Alexandria database"}, "values": {"mean_charges_e": {"Ca": 1.42, "Au": -0.96, "Zn": 0.11, "Ge": -0.78}, "charges_of_unlike_sites_e": {"Zn1": 0.18, "Zn2": 0.17, "Zn3": 0.06, "Ge1": -0.33, "Ge2": -1.0}, "mean_basin_volumes_Å3": {"Ca": 14.3, "Au": 25.2, "Zn": 16.1, "Ge": 23.9}}, "ground_state": {"method": "r²SCAN", "program": "our DFT code", "energy_above_hull_meV_per_atom": 26, "magnetic_order": "none"}, "run_times": {"this_property": ["Our DFT code, r²SCAN single point with Bader charges (10 atoms, 432 k-points): 38 s on 4 vCPUs (AMD EPYC)."]}}